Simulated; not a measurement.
{"formula": "SrLu2O4", "space_group": "Fd-3m", "property": "large polarons", "method": {"name": "r²SCAN, by Fröhlich's model and Feynman's solution of it, from the band masses, the Born charges and the vibrations at Γ", "program": "dft", "known_error": "In our tests on six simple semiconductors and halides, the electrons' coupling lay within 20% of the value that follows from measurements in five (listed by Devreese, arXiv:cond-mat/0004497) and was half of it in CuCl (whose measured phonon we took from memory), and holes, edges of d or f bands and compounds of Pb, Bi or Po weren't tested."}, "notes": ["r²SCAN puts lutetium's filled 4f level too high, which may make the holes too heavy. In our tests on 66 wide-gap oxides of Lu, their conductivity mass in r²SCAN was typically 1.5 times that on HSE06's bands, and in 20 it was over twice that.", "Masses are in electron masses, at the polar phonons' energy from each band edge, and α is the Fröhlich coupling. The model leaves out short-range forces, which can trap a carrier whatever its α.", "The remaining notes are on the crystal's structure and ground state.", "The gap in r²SCAN is typically 20 to 30% too narrow, by our tests."], "caution": "The crystal's structure or ground state is in some doubt; see the notes after the results.", "structure": {"origin_choice": 2, "cell": {"a": 9.608}, "sites": [["Sr", "8a", 0.125, 0.125, 0.125], ["Lu", "16d", 0.5, 0.5, 0.5], ["O", "32e", 0.2677, 0.2677, 0.2677]], "relaxed_in": "r²SCAN", "starting_structure": "a calculated one from the Alexandria database"}, "values": {"electron_frohlich_coupling": 1.92, "electron_polaron_binding_meV": 125, "electron_polaron_mass_m_e": 0.59, "hole_frohlich_coupling": 4.38, "hole_polaron_binding_meV": 297, "hole_polaron_mass_m_e": 6.3, "mean_longitudinal_polar_phonon_meV": 64}, "ground_state": {"method": "r²SCAN", "program": "dft", "energy_above_hull_meV_per_atom": 39, "magnetic_order": "none"}, "notes_on_the_results": {"notes": ["ε∞ is 3.60 and ε₀ is 13.6, and 1/ε∞ − 1/ε₀, as a mean over directions, is 0.204. The longitudinal polar modes that screen most lie between 48 and 69 meV.", "Electrons, at Γ: the conductivity mass is 0.41, and α uses ⟨√m⟩² = 0.41. Summed over the polar modes, α is 1.92, and with a mean phonon of 64 meV the length √(ħ/2mω) is 12.1 Å. The polaron is bound by 125 meV, and its mass is 0.59.", "Holes, at X: the conductivity mass is 1.8, and α uses ⟨√m⟩² = 2.1, over 2 bands. Summed over the polar modes, α is 4.38, and with a mean phonon of 64 meV the length √(ħ/2mω) is 5.3 Å. The polaron is bound by 297 meV, and its mass is 6.3. The bands' mixing, which is left out, would make the polaron heavier. By direction and band, the masses run from about 0.82 to 5.1 or more, so one mass stands for them only roughly. So heavy a carrier, with so short a length, may really be a small polaron, which this model doesn't describe. Another valley at L, 0.07 eV further from the gap, is left out.", "The remaining notes are on the crystal's structure and ground state.", "The crystal lies 39 meV per atom above another structure of this formula, one from the Materials Project in space group Pnma."]}, "run_times": {"this_property": ["r²SCAN DFPT Γ-point phonons, permittivity and Born charges with their ground state (14 atoms, 4×4×4 k-mesh, further k-points of its own for the field's response): 27 s on 16 vCPUs (AMD EPYC).", "r²SCAN single point with band energies, 5 runs (14 atoms, 4×4×4 k-mesh): from 8 s (bands at 3 k-points) to 19 s (bands at 49 k-points) on 4 vCPUs (AMD EPYC), summing to 59 s.", "Together these used 11 vCPU-minutes."]}}